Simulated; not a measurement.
{"formula": "LuCuS2", "space_group": "Pnma", "property": "spin–orbit splittings at the band edges", "method": {"name": "r²SCAN with spin–orbit coupling", "program": "dft", "known_error": "In our tests on 11 semiconductors with no atom heavier than tellurium, r²SCAN's split-off energies were typically 5% under the measured ones (in Carrier and Wei, arXiv:cond-mat/0403409), while its gaps are usually too narrow, and its spin splittings have had only one test against measurement (Sakano et al., arXiv:1205.3005)."}, "notes": ["The bands, and so the gap, were made self-consistent with spin–orbit coupling, with no atom moved.", "The crystal has an inversion, which with time reversal keeps every level twofold, so no band's spins are split.", "Coordinates of k are in the reciprocal axes of the conventional cell.", "The remaining notes are on the crystal's structure and ground state.", "r²SCAN puts Cu's and Ag's filled d levels too high, so such a compound's gap is typically 0.6 to 1.1 eV too narrow, and can close."], "structure": {"cell": {"a": 13.124, "b": 3.876, "c": 6.193}, "sites": [["Lu", "4c", 0.1342, 0.25, 0.0009], ["Cu", "4c", 0.4539, 0.25, 0.883], ["S", "4c", 0.2937, 0.25, 0.7375], ["S", "4c", 0.4599, 0.25, 0.2593]], "relaxed_in": "r²SCAN", "starting_structure": "a calculated one from the Materials Project"}, "values": {"r²SCAN_gap_without_the_coupling_eV": 1.93, "r²SCAN_gap_with_the_coupling_eV": 1.92, "valence_top_at": "Γ", "conduction_bottom_at": "near k = (0, 0, 0.29)", "valence_spin_splitting_meV": 0, "valence_spin_splitting_coefficient_α_eV_Å": 0, "conduction_spin_splitting_meV": 0, "conduction_spin_splitting_coefficient_α_eV_Å": 0}, "ground_state": {"method": "r²SCAN", "program": "dft", "energy_above_hull_meV_per_atom": 0, "magnetic_order": "none"}, "notes_on_the_results": {"notes": ["Without the coupling, neither edge is a threefold level that lies clear of the other bands, so no split-off energy is given.", "The remaining notes are on the crystal's structure and ground state.", "The crystal's relaxation began in space group P2_12_12_1 with 16 atoms in the primitive cell, and ended within 0.03 Å of the higher symmetry of space group Pnma."]}, "run_times": {"this_property": ["r²SCAN+SOC single point with band energies (16 atoms, 30 k-points, with a search for the band edges over many further k-points): 40 s on 16 vCPUs (AMD EPYC)."]}}